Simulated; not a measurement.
{"formula": "Ca11Sb10", "space_group": "I4/mmm", "property": "electric field gradients and quadrupole couplings", "method": {"name": "r²SCAN+rVV10", "program": "dft", "known_error": "In our tests on 74 crystals, 83 quadrupole couplings of various elements lay typically 10% from the measured ones, and within 25% four times in five, though small ones can be far off."}, "notes": ["The gradients are for atoms at rest. Vzz is the tensor's principal value of largest size. A coupling is the size of eQVzz/h, for the isotope's tabulated quadrupole moment Q (Stone, IAEA, INDC(NDS)-0833, 2021). A site's number counts its element's sites in the structure's order.", "Spin–orbit coupling is left out, which can move the gradients at and beside Sb. In our tests it moved some heavy elements' by next to nothing, and Bi's in Bi₂Se₃ by over half.", "The remaining notes are on the crystal's structure and ground state.", "A real form can lie above another if it is made at high pressure or temperature. DFT can also misrank two forms, as r²SCAN puts rutile above anatase, and hcp Co above bcc."], "caution": "The crystal's structure or ground state is in some doubt; see the notes after the results.", "structure": {"cell": {"a": 11.94, "c": 17.297}, "sites": [["Ca", "4e", 0, 0, 0.3359], ["Ca", "8h", 0.1644, 0.1644, 0], ["Ca", "16n", 0, 0.2517, 0.189], ["Ca", "16n", 0, 0.3389, 0.3965], ["Sb", "4d", 0, 0.5, 0.25], ["Sb", "4e", 0, 0, 0.1282], ["Sb", "8h", 0.3752, 0.3752, 0], ["Sb", "8i", 0.3484, 0, 0], ["Sb", "16m", 0.2069, 0.2069, 0.3237]], "relaxed_in": "r²SCAN+rVV10", "starting_structure": "a calculated one from the Materials Project"}, "values": {"sites": {"Ca1": {"Vzz_1e21_V_per_m2": -0.29, "asymmetry": 0.0, "isotope": "43Ca", "quadrupole_coupling_size_MHz": 0.283, "highest_NQR_line_MHz": 0.061}, "Ca2": {"Vzz_1e21_V_per_m2": -5.47, "asymmetry": 0.09, "isotope": "43Ca", "quadrupole_coupling_size_MHz": 5.4, "highest_NQR_line_MHz": 1.16}, "Ca3": {"Vzz_1e21_V_per_m2": -2.59, "asymmetry": 0.37, "isotope": "43Ca", "quadrupole_coupling_size_MHz": 2.55, "highest_NQR_line_MHz": 0.54}, "Ca4": {"Vzz_1e21_V_per_m2": 1.44, "asymmetry": 0.21, "isotope": "43Ca", "quadrupole_coupling_size_MHz": 1.42, "highest_NQR_line_MHz": 0.303}, "Sb1": {"Vzz_1e21_V_per_m2": 3.36, "asymmetry": 0.0, "Vzz_axis": "along c", "isotope": "121Sb", "quadrupole_coupling_size_MHz": 44.1, "highest_NQR_line_MHz": 13.2}, "Sb2": {"Vzz_1e21_V_per_m2": 5.52, "asymmetry": 0.0, "Vzz_axis": "along c", "isotope": "121Sb", "quadrupole_coupling_size_MHz": 72.5, "highest_NQR_line_MHz": 21.8}, "Sb3": {"Vzz_1e21_V_per_m2": -9.23, "asymmetry": 0.02, "Vzz_axis": "along c", "isotope": "121Sb", "quadrupole_coupling_size_MHz": 121, "highest_NQR_line_MHz": 36.3}, "Sb4": {"Vzz_1e21_V_per_m2": -9.8, "asymmetry": 0.64, "Vzz_axis": "at right angles to c", "isotope": "121Sb", "quadrupole_coupling_size_MHz": 129, "highest_NQR_line_MHz": 36.1}, "Sb5": {"Vzz_1e21_V_per_m2": 36.8, "asymmetry": 0.47, "Vzz_axis": "towards a neighbouring Sb", "isotope": "121Sb", "quadrupole_coupling_size_MHz": 483, "highest_NQR_line_MHz": 139}}}, "ground_state": {"method": "r²SCAN+rVV10", "program": "dft", "energy_above_hull_meV_per_atom": 11, "magnetic_order": "none"}, "notes_on_the_results": {"notes": ["By Löwdin's projections, Sb3's p orbital along the axis of Vzz holds 1.24 electrons, and the two across it 1.12 each on average; Sb4's p orbital along the axis of Vzz holds 1.41 electrons, and the two across it 1.40 each on average; Sb5's p orbital along the axis of Vzz holds 0.99 electrons, and the two across it 1.46 each on average. These counts move charge from anions to cations, so they compare only between sites with like neighbours, and to about 0.03 electron. In our tests such counts followed large changes of a gradient, but not always those of about 10%.", "At Ca1, Ca2, Ca3 and Ca4, a coarser mesh of k-points may change the gradient by up to a quarter, or by 0.04 × 10²¹ V/m² where it is small.", "The remaining notes are on the crystal's structure and ground state.", "The crystal lies 11 meV per atom above another structure of this formula, one built by analogy with a form of Ba₁₁Sb₁₀, in space group Immm.", "Spin–orbit coupling takes the ground state's density of states at the Fermi level from 0.25 to 0.19 per eV per atom."]}, "run_times": {"this_property": ["r²SCAN+rVV10 single point with electric field gradients, 2 runs (42 atoms): 34 s (75 k-points) and 46 s (5×5×5 k-mesh) on 16 vCPUs (AMD EPYC).", "r²SCAN+rVV10 single point (42 atoms, 75 k-points): 68 s on 16 vCPUs (AMD EPYC).", "Together these used 39 vCPU-minutes."]}}